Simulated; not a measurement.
{"formula": "TlCaCeBr6", "space_group": "P-31c", "property": "Bader charges", "method": {"name": "r²SCAN+U (U = 1 eV on Ce), with Bader's analysis of the density", "program": "our DFT code", "known_error": "In our tests on over 100 crystals, our DFT code's and VASP's mean charges of an element differed by 0.01 e in the median, and by about 0.3 e at most, in perchlorates, where our DFT code's match a calculation with all the electrons."}, "notes": ["A Bader charge is not an oxidation state: in a salt it's usually smaller, and in an alloy it also counts how the atoms share the space.", "Our own script averages the atoms' charges, and gives any maximum of the density on a bond between two like atoms of a non-metal or metalloid to those atoms.", "The values leave out spin–orbit coupling.", "The remaining notes are on the crystal's structure and ground state.", "In our tests on UO₂, CeO₂ and CeF₃, the gap in r²SCAN+U was about 1 to 3 eV too narrow (against the measured gaps in Chen and Kaltsoyannis, J. Phys. Chem. C 126, 11426, 2022; Lukens et al., Chemical Science, 2023; and Itoh et al., Journal of Luminescence, 2009).", "r²SCAN+U can choose the wrong magnetic order, or give one to a crystal that really has none."], "caution": "The crystal's structure or ground state is in some doubt; see the notes after the results.", "structure": {"cell": {"a": 7.563, "c": 14.025}, "sites": [["Tl", "2b", 0, 0, 0], ["Ca", "2c", "1/3", "2/3", 0.25], ["Ce", "2d", "2/3", "1/3", 0.25], ["Br", "12i", 0.0027, 0.3686, 0.1324]], "relaxed_in": "r²SCAN+U (U = 1 eV on Ce)", "starting_structure": "a calculated one from the Alexandria database"}, "values": {"mean_charges_e": {"Tl": 0.75, "Ca": 1.57, "Ce": 2.0, "Br": -0.72}, "mean_basin_volumes_Å3": {"Tl": 34.9, "Ca": 13.9, "Ce": 21.2, "Br": 44.1}}, "ground_state": {"method": "r²SCAN+U", "program": "our DFT code", "energy_above_hull_meV_per_atom": 25, "magnetic_order": "ferromagnetic", "kind_of_order_is_decided_in_this_method": false}, "notes_on_the_results": {"notes": ["The basins leave out 4% of the cell, where the density is under 0.001 electrons per bohr³.", "The remaining notes are on the crystal's structure and ground state.", "The magnetic order is undecided, since the lowest states are too close to rank with confidence. The spins lie 7.6 Å or more apart and hardly couple, so they would be paramagnetic at all but the lowest temperatures."]}, "run_times": {"this_property": ["Our DFT code, r²SCAN+U single point with Bader charges (18 atoms, 75 k-points, spin-polarised): 36 s on 16 vCPUs (Intel Xeon)."]}}